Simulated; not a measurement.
{"conductor": "NiAl (CsCl type)", "boundary": "Σ5 (210)[001] symmetric tilt boundary", "disorientation_deg": 36.9, "series": ["The resistance of grain boundaries in NiAl (CsCl type): symmetric tilt about [001]", "The resistance of grain boundaries in NiAl (CsCl type): symmetric tilt about [11-2]", "The resistance of grain boundaries in NiAl (CsCl type): the misorientation of the (310) twin, on other planes through [001]", "The resistance of the Σ5 (210)[001] symmetric tilt boundary in cubic conductors"], "method": "Landauer transmission at zero bias between two semi-infinite perfect crystals, from plane-wave PAW DFT in our DFT code, in r²SCAN, PBEsol and LAK (the meta-GGA of Lebeda, Aschebrock and Kümmel), all on one structure. The junction's potential comes from a slab of 78 atoms, with about 15 Å or more of each crystal, k-points that span 38 Å or more, a Gaussian smearing of 0.1 eV and no search for lower electronic states. The program then solved that slab again with Fermi–Dirac occupations at 300 K, on k-points that it chose for an error of 1% in the resistance (168 inequivalent ones in r²SCAN, where the table of runs counts the first run's). Each crystal's potential comes from a bulk run of its own. The plane waves fade out smoothly around 480 eV in r²SCAN, 360 eV in PBEsol and 570 eV in LAK. The conductance per area, G, is averaged over the electrons' energies at 300 K, with the atoms at rest, and is summed over 673 inequivalent k-points in r²SCAN, which the program refined. With G₁ and G₂ the perfect crystals' ballistic conductances, the specific resistance is 1/G − (1/G₁ + 1/G₂)/2, a formula that takes the arriving electrons' directions to be randomised. 1 fΩ m² is 10⁻¹⁵ Ω m².", "structure_found_by": "The clean boundary is flat, ordered and at 0 K. 932 trials on interatomic potentials, ranked by the learned potential PET-MAD, proposed its forms, at the crystal's own composition. r²SCAN relaxed the best in a periodic bicrystal, whose boundaries are about 14 Å apart, and this is the lowest that ended soundly, or the simplest that ties with it. It was then set between two perfect crystals at r²SCAN's lattice, which were held at the offset of that bicrystal's grains, and r²SCAN relaxed the 21 Å between them again, in a slab with about 7 Å or more of each.", "tests": "On 15 ordered grain boundaries in 11 conductors, 25 Å of each crystal in the slab changed the resistance by at most 0.5%. Relaxing a region about 10 Å thicker around each of those boundaries changed its resistance by at most 2%. As a second code, SIESTA with TBtrans repeated 200 of our smaller ordered boundaries in PBEsol, on the same structures and by the same formula. Of those, 95 had a guest, and 183 were drawn at random. It gave no result on 2 more. Our DFT code's whole resistance differed from SIESTA's by a median 1.3%, and by at most 20%.", "lab_check": "We found no usable measurement of the resistance of a boundary or fault in such a compound. On elemental metals' clean boundaries this method missed its lab check, as in earlier studies, since real polycrystals resisted up to several times as much.", "results": {"r²SCAN": {"specific_resistance_fOhm_m2": 0.816, "conductance_per_fOhm_m2": 0.5558, "perfect_crystal's_ballistic_conductance_per_fOhm_m2": 1.02, "percent_of_channels_reflected": 45.3, "program's_estimate_of_the_k_sum's_error_in_the_conductance_percent": 0.7}, "PBEsol": {"specific_resistance_fOhm_m2": 0.782, "conductance_per_fOhm_m2": 0.5679, "perfect_crystal's_ballistic_conductance_per_fOhm_m2": 1.02, "percent_of_channels_reflected": 44.4, "program's_estimate_of_the_k_sum's_error_in_the_conductance_percent": 0.7}, "LAK": {"specific_resistance_fOhm_m2": 0.849, "conductance_per_fOhm_m2": 0.545, "perfect_crystal's_ballistic_conductance_per_fOhm_m2": 1.01, "percent_of_channels_reflected": 46.3, "program's_estimate_of_the_k_sum's_error_in_the_conductance_percent": 0.7}}, "range_across_methods_as_percent_of_their_mean": 8.2, "resistivity_that_one_such_boundary_across_a_line_every_10_nm_would_add_uOhm_cm": {"r²SCAN": 8.16, "PBEsol": 7.82, "LAK": 8.49}, "copper_calculated_likewise": {"boundary": "Σ5 (210)[001] symmetric tilt boundary", "specific_resistance_fOhm_m2": {"r²SCAN": 0.142, "PBEsol": 0.14, "LAK": 0.146}, "this_boundary's_over_that": {"r²SCAN": 5.7, "PBEsol": 5.6, "LAK": 5.8}}, "the_boundary": {"about": "In r²SCAN, for the clean boundary in the periodic bicrystal. A bond joins unlike atoms within 3.1 Å. An atom is disturbed if its neighbours lie, as a root mean square, over a tenth of the shortest bond from their places in either grain.", "lattice_constants_A": [2.864, 2.864, 2.864], "energy_J_m2": 1.189, "excess_volume_A3_per_A2": 0.34, "repeat's_area_A2": 18.3, "the_boundary's_plane_is": "no mirror or glide plane", "disturbed_atoms_per_nm2": 43.6, "net_bonds_missing_per_nm2": 27.3, "shortest_distances_A": {"bicrystal": {"Al–Al": 2.8, "Al–Ni": 2.37, "Ni–Ni": 2.48}, "bulk": {"Al–Al": 2.86, "Al–Ni": 2.48, "Ni–Ni": 2.86}}}, "its_electrons": {"method": "r²SCAN", "percent_reflected_at_0.15_eV_below_the_Fermi_level_at_it_and_0.15_eV_above": [43, 45, 47], "least_and_most_Bader_charge_e": {"between_the_crystals": {"Al": [1.71, 1.98], "Ni": [-2.22, -1.63]}, "in_the_lower_crystal": {"Ni": -1.93, "Al": 1.94}}}, "structure": {"repeat_in_the_plane_A": [[2.8638, 0.0, 0.0], [0.0, 6.4036, 0.0]], "lower_crystal": {"fills_the_heights_below_A": 4.276, "vectors_A": [[2.8638, 0.0, 0.0], [0.0, 6.4036, 0.0], [0.0, -2.5614, 1.2807]], "atoms_A": [["Ni", -0.716, 4.912, 5.236], ["Al", 0.716, 4.272, 7.157]]}, "atoms_between_A": [["Al", 0.716, 2.992, 4.599], ["Ni", 2.148, 4.915, 5.229], ["Al", 0.716, 0.433, 5.887], ["Ni", 2.148, 2.357, 6.514], ["Al", 0.716, 4.287, 7.159], ["Ni", 2.148, 6.214, 7.823], ["Al", 0.716, 1.73, 8.441], ["Ni", 2.148, 3.667, 9.085], ["Al", 0.716, 5.563, 9.74], ["Ni", 2.148, 1.069, 10.375], ["Al", 0.716, 2.999, 10.967], ["Ni", 2.148, 4.882, 11.677], ["Al", 0.716, 0.422, 12.305], ["Ni", 2.148, 2.347, 12.804], ["Al", 0.716, 4.163, 13.671], ["Ni", 2.148, 6.072, 14.076], ["Al", 2.148, 1.995, 15.166], ["Ni", 0.716, 0.215, 16.025], ["Al", 2.148, 4.67, 16.308], ["Ni", 0.716, 2.778, 17.058], ["Al", 2.148, 0.855, 17.807], ["Ni", 0.716, 5.278, 18.342], ["Al", 2.148, 3.405, 18.999], ["Ni", 0.716, 1.51, 19.685], ["Al", 2.148, 5.972, 20.286], ["Ni", 0.716, 4.068, 20.909], ["Al", 2.148, 2.145, 21.593], ["Ni", 0.716, 0.21, 22.211], ["Al", 2.148, 4.693, 22.853], ["Ni", 0.716, 2.773, 23.514], ["Al", 2.148, 0.849, 24.136], ["Ni", 0.716, 5.333, 24.787]], "upper_crystal": {"fills_the_heights_above_A": 25.103, "vectors_A": [[-2.8638, 0.0, 0.0], [0.0, -6.4036, 0.0], [0.0, 2.5614, 1.2807]], "atoms_A": [["Ni", 3.58, 1.491, 19.66], ["Al", 2.148, 2.132, 21.581]]}}, "run_times": ["r²SCAN relaxation between two leads, in our DFT code (54 atoms): 8 s on one H200.", "r²SCAN transmission in our DFT code (78 atoms): 88 s on one H200.", "PBEsol transmission in our DFT code (78 atoms): 61 s on one H200.", "LAK transmission in our DFT code (78 atoms): 94 s on one H200."]}